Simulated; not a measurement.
{"formula": "Sc3RhZn", "space_group": "Cmcm", "property": "orbital make-up of the electronic states", "method": {"name": "r²SCAN, with Löwdin's projections of the states", "program": "our DFT code", "known_error": "In our tests on 61 crystals, our DFT code and VASP agreed within 0.05 eV on a centre and 1 point on a share nine times in ten, but another choice of orbitals often changes a share by 10 to 60% of itself, and typically moves a centre by 0.1 eV, or by 0.3 for an early metal's d and 0.7 for a metal's p."}, "notes": ["Our DFT code projects the states on free atoms' orbitals, made orthogonal by Löwdin's method, and our own script averages over energy, so counts and shares are approximate.", "A shell's centre is the mean energy of the middle 80% of its filled states, over all its element's atoms, and its marks are the means around their 10% and 90% points. Its count includes its share of the bonds, so a formally empty shell has one too.", "In our tests against measurement (in arXiv:1505.05245 and arXiv:2007.11150), r²SCAN put the d states of Zn and Cd 1.6 to 3.2 eV too high.", "Energies are from the Fermi level, and states are counted down to −12 eV, or −17 for Sc 3d and Zn 3d. A shell may have gaps between its marks, so its centre is a mean and needn't be a level. Weight in a distant band can pull a mark far out, and the centre too.", "Densities of states are of both spins, and are converged to about 5%, except beside narrow peaks and in dips. Those at the Fermi level are averaged over about 0.1 eV, so beside a steep edge they take in its tail.", "The rest of the states lies in shells that aren't named, such as most elements' outer s, or in no orbital, as between the atoms. Most metals' empty p shells aren't projected on, so their neighbours' counts and shares take in part of that weight.", "The d shell of Sc is wide enough to take in part of the neighbours' states, so its weight in the filled states and at the Fermi level can be too high.", "The remaining notes are on the crystal's structure and ground state.", "r²SCAN can give a metal moments that are too large, or that the real one lacks, and can choose the wrong order."], "structure": {"cell": {"a": 4.613, "b": 17.655, "c": 4.67}, "sites": [["Sc", "4c", 0, 0.0681, 0.25], ["Sc", "4c", 0, 0.25, 0.25], ["Sc", "4c", 0, 0.4333, 0.25], ["Rh", "4c", 0, 0.658, 0.25], ["Zn", "4c", 0, 0.842, 0.25]], "relaxed_in": "r²SCAN", "starting_structure": "a calculated one from the Alexandria database"}, "values": {"filled_shells": {"Sc 3d": {"electrons_per_atom": 1.9, "centre_eV": -1.65, "lower_mark_eV": -3.8, "upper_mark_eV": -0.3}, "Rh 4d": {"electrons_per_atom": 8.4, "centre_eV": -2.75, "lower_mark_eV": -3.4, "upper_mark_eV": -1.8}, "Zn 3d": {"electrons_per_atom": 9.9, "centre_eV": -7.45, "lower_mark_eV": -7.5, "upper_mark_eV": -7.4}}, "states_at_the_fermi_level_per_eV_per_atom": 0.7, "mean_states_per_eV_per_atom_in_ranges_from_the_fermi_level": {"−1.5 to 0 eV": 0.66, "−0.3 to 0 eV": 0.7, "0 to 0.3 eV": 0.66, "0 to 1.5 eV": 1.03}, "shares_at_the_fermi_level_percent": {"Sc 3d": 64, "Rh 4d": 10, "the rest": 26}, "states_at_the_fermi_level_per_eV_per_atom_of_its_element": {"Sc 3d": 0.75, "Rh 4d": 0.35, "Zn 3d": 0.014}}, "ground_state": {"method": "r²SCAN", "program": "our DFT code", "energy_above_hull_meV_per_atom": 63, "magnetic_order": "antiferromagnetic"}, "notes_on_the_results": {"notes": ["Within 1.5 eV of the Fermi level the density of states, per eV and atom and averaged over about 0.1 eV, is highest (1.60) at the upper end of that range. Within 1.5 eV of the Fermi level it is lowest (0.49) at the lower end of that range."]}, "run_times": {"this_property": ["Our DFT code, r²SCAN single point with density of states, 2 runs (20 atoms, 128 k-points, 896-point k-mesh for the density of states, spin-polarised): 4.2 to 4.8 min each on 16 vCPUs (AMD EPYC)."]}}